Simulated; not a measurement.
{"formula": "Sr2Al3Ge", "space_group": "Pmm2", "property": "optical response and colour of a metal", "method": {"name": "r²SCAN", "program": "dft", "known_error": "In our tests on 21 metals, its reflectance near 633 nm missed the measured one by 4 percentage points in the median, but by 19 to 28 in copper, TiN and AuAl₂, and in an earlier test by 38 in VN."}, "notes": ["The spectrum is that of independent particles, without local fields or spin–orbit coupling. The free electrons' damping isn't calculated, but taken as 0.1 eV. The transitions between bands are smeared by 0.1 eV, and their lifetimes, which would smooth peaks and dips, are left out.", "A reflectance is a flat surface's at normal incidence, and the colour is that of its mirror reflection in daylight. They and ε are means over polarisations. The film is free-standing and has that mean ε, and the sunlight is AM1.5G. The sphere is far smaller than the wavelength, and a value for a range is a mean over photon energy. The dip is the lowest clear local minimum from 390 to 750 nm, and its place is only rough.", "The lowest plasmon is taken as the first energy at which ε₁ rises through zero with an ε₂ under 2, or under 5 if that zero is sharp. The strongest peak of energy loss can lie far higher. Over 8 eV ε₁ often grazes zero, so the plasmon can be many eV wide, and another zero could have counted. Its energy hasn't been tested against measurement."], "caution": "The crystal's structure or ground state is in some doubt; see the notes after the results.", "structure": {"cell": {"a": 4.408, "b": 4.818, "c": 7.608}, "sites": [["Sr", "1a", 0, 0, 0], ["Sr", "1c", 0.5, 0, 0.4922], ["Al", "1b", 0, 0.5, 0.3294], ["Al", "1b", 0, 0.5, 0.6658], ["Al", "1d", 0.5, 0.5, 0.8311], ["Ge", "1d", 0.5, 0.5, 0.161]], "relaxed_in": "r²SCAN", "starting_structure": "a calculated one from the Alexandria database"}, "values": {"unscreened_plasma_energy_of_free_electrons_eV": 2.99, "least_unscreened_plasma_energy_over_polarisations_eV": 2.82, "polarisation_of_plasmon_and_onset": "none, as they are those of the mean ε", "lowest_plasmon_eV": 12.1, "interband_onset_eV": null, "reflectance_percent": {"450 nm": 42, "550 nm": 47, "633 nm": 45, "650 nm": 44}, "permittivity_at_633_nm": {"ε1": 12, "ε2": 19}, "dip_in_reflectance": {"wavelength_nm": 480, "reflectance_percent": 40}, "interband_ε2": {"0.5 eV": 12, "0.75 eV": 9.8, "1 eV": 10, "1.25 eV": 7.9, "1.5 eV": 11, "2 eV": 20, "3 eV": 16, "5 eV": 5.5}, "colour_CIELAB": {"L*": 73, "a*": 0, "b*": 4, "C*": 4}, "sunlight_absorbed_by_an_opaque_piece_percent": 57, "daylight_through_a_10_nm_film_percent": 26, "width_of_hyperbolic_range_eV": 0.0, "absorption_of_a_small_sphere_in_water_um2_per_um3": {"400 to 700 nm": 12, "700 to 1350 nm": 6.2}, "mean_interband_ε2_from_800_to_2500_nm": 9.6}, "ground_state": {"method": "r²SCAN", "program": "dft", "energy_above_hull_meV_per_atom": 29, "magnetic_order": "none"}, "notes_on_the_results": {"notes": ["The free electrons' plasma energy is 2.99 eV (3.0 along a, 3.1 along b and 2.8 along c). The mean ε₁ first rises through zero at 0.73 eV, but with an ε₂ of 12 that is too damped to count as a plasmon. The lowest zero that is sharp, or has little loss, is the plasmon at 12.10 eV.", "Up to 8 eV, the mean ε₂ of the transitions between bands has local peaks of 20 at 2.1 eV and 16 at 2.9 eV. It is already over 1 at 0.3 eV, the lowest energy that is looked at, so no onset is given. A clear window, in which it stays under 1 just above the plasmon, is looked for only where the plasmon lies under 5 eV.", "At 633 nm, by axis, ε is 17 + 23i along a, 8.5 + 7.2i along b and 10 + 25i along c. Depending on the polarisation, it reflects 51% along a, 32% along b and 53% along c, a contrast of 21 points.", "Between 0.5 and 5 eV, a small sphere of it in water absorbs with its most prominent peak at 1.16 eV, where its cross-section for each volume is 6.9 μm² per μm³ and ε is 0.66 + 7.8i for the polarisation that absorbs most. By 5 eV that cross-section has risen further, to 100. The sphere's plasmon needs ε₁ near −3.5 and a small ε₂.", "From 2.93 eV to 4.36 eV, ε₁ is negative for one polarisation and positive for another, and that is the widest of several such stretches. But to count as hyperbolic it has to be larger in size than ε₂ in both, and no such range is 0.05 eV wide. Within that stretch it comes nearest at 3.88 eV, where ε is −5.8 + 11i along a, 4.9 + 9.4i along b and −6.4 + 10i along c.", "The remaining notes are on the crystal's structure and ground state.", "Learned potentials relaxed some other structures of this formula and put them higher, and DFT didn't calculate them, so one may still be lower."]}, "run_times": {"this_property": ["r²SCAN single point with independent-particle optics (6 atoms, 392 k-points, 196-point k-mesh for the optics, 78 bands, k·p interpolation between the k-points): 50 s on 4 vCPUs (AMD EPYC)."]}}